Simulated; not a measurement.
{"material": "amorphous Y₀.₉Si₀.₁O₁.₅₅ on GaSb", "family": "amorphous insulators on silicon, germanium and other cubic channels", "design": {"channel": "GaSb", "host": "Y", "guest": "Si", "share": 0.1, "nitrogen": 0}, "what": "one periodic stack of amorphous Y₀.₉Si₀.₁O₁.₅₅ and GaSb(001), with two interfaces", "formula": "Ga48Y54O105Sb40Si6", "method": "A stack is periodic, with two abrupt interfaces on GaSb(001), and has no native oxide, interlayer, hydrogen or fixed charge. Both of the channel's faces end in Ga. The insulator has just enough extra anions to take the electrons of the faces' cut bonds. The insulator was melted and quenched between the faces by the learned potential PET-MAD, with every mass set to 25 u, under restraints that keep the channel whole, its back bonds free of anions, the anions apart and the film unpolarised. Then r²SCAN relaxed it for up to about eight steps at one k-point, with the channel's inner planes held, and lined up the two sides by the potentials at their atoms. The insulator's edges are medians over 6 cells of the glass alone, which PET-MAD quenched and r²SCAN relaxed. They are from PBE0 with 1/ε∞ of exact exchange, in one snapshot of PET-MAD's zero-point and 300 K vibrations. The channel's edges are HSE06's at r²SCAN's lattice, with the valence edge raised as spin–orbit coupling raises r²SCAN's. The code is our DFT code, but for the channel's lattice and spin–orbit shift and the glass's ε∞, which are VASP's.", "check_against_measurements": {"summary": "This method failed its check, against internal photoemission from one group on 12 channels and photoemission from seven groups on silicon. Between channels, a change in the insulator's conduction edge over the channel's valence edge was 0.68 eV off (root mean square), where 0.5 was allowed and predicting no change gives 0.70. A change of insulator was 0.69 eV off for electrons, against 0.64, and 0.87 for holes, against 0.92. Without silica, both were about twice as far off as predicting no change. Against internal photoemission, the conduction edges of insulators other than silica lay 0.5 eV too low on silicon, on average, and 0.5 eV too high on germanium. Barriers for holes were 0.7 eV too high on average, and Al₂O₃'s and HfO₂'s on silicon 0.9 to 2.3 eV too high. Nine of the alloy channels weren't compared, SiGe among them. The channel's gap, which the barrier for electrons subtracts, is unchecked, as are the density, the permittivity and the bonds.", "properties": {}}, "caveats": ["The potential feels no long-range field, and it sets where the ions near the interface end up, and so the interface's dipole. Melting eight pairs again in r²SCAN moved their mean barriers by up to 0.7 eV, and the standard errors leave that out.", "A stack has a gap if r²SCAN gives it over 0.3 eV at its one k-point. The others are averaged in, and the mean is unsound if they are the majority.", "By our own rule, a cell is partly crystallised if its cations' strongest Bragg peak is over half a perfect crystal's. Glassy ones have 0.15 to 0.4 of it, and some lie between.", "The hybrid's gaps of these glasses can miss those of real films by about 2 eV either way. Silica's is 9.9 eV against a measured 8.9 (Afanas'ev and Stesmans, 2000)."], "this_stack": {"electron_barrier_ev": 2.415, "hole_barrier_ev": 3.09, "r2scan_gap_at_one_k_point_ev": 1.112}, "mean_of_all_stacks": {"electron_barrier_ev": 2.394, "hole_barrier_ev": 3.114, "percent_with_a_gap": 100.0}, "partly_crystallised": false, "strongest_bragg_peak_of_the_cations": 0.234, "mean_atom_of_the_channel_faces": {"bonds_to_insulator_anions": 2.0, "bonds_to_insulator_cations": 0.0, "bonds_along_the_face": 0.0, "share_with_under_four_bonds": 0.0}, "largest_force_left_ev_angstrom": 0.058, "quench_ps": 13.8, "structure_from_learned_potential": {"lattice_angstrom": [[12.272, 0.0, 0.0], [0.0, 12.272, 0.0], [0.0, 0.0, 34.995]], "sites_fractional": [["Ga", 0.0236, 0.0335, 0.4415], ["Ga", 0.2113, 0.2357, 0.4433], ["Ga", 0.0082, 0.4919, 0.4312], ["Ga", 0.298, 0.7836, 0.4346], ["Ga", 0.4713, 0.0023, 0.4458], ["Ga", 0.7925, 0.3261, 0.4406], ["Ga", 0.5132, 0.5128, 0.4334], ["Ga", 0.7165, 0.7067, 0.4425], ["Sb", 0.1309, 0.369, 0.3892], ["Sb", 0.3669, 0.1325, 0.3984], ["Sb", 0.1312, 0.8835, 0.3975], ["Sb", 0.3792, 0.629, 0.391], ["Sb", 0.6329, 0.3803, 0.3919], ["Sb", 0.8698, 0.1364, 0.4012], ["Sb", 0.6253, 0.8805, 0.4028], ["Sb", 0.8742, 0.6282, 0.3954], ["Ga", 0.9946, 0.2444, 0.3509], ["Ga", 0.2535, 0.0048, 0.3511], ["Ga", 0.0026, 0.7537, 0.3523], ["Ga", 0.2527, 0.501, 0.3488], ["Ga", 0.5004, 0.2494, 0.352], ["Ga", 0.7522, 0.0009, 0.3549], ["Ga", 0.5103, 0.7607, 0.3517], ["Ga", 0.7555, 0.5053, 0.349], ["Sb", 0.125, 0.125, 0.3068], ["Sb", 0.375, 0.375, 0.3068], ["Sb", 0.125, 0.625, 0.3068], ["Sb", 0.375, 0.875, 0.3068], ["Sb", 0.625, 0.125, 0.3068], ["Sb", 0.875, 0.375, 0.3068], ["Sb", 0.625, 0.625, 0.3068], ["Sb", 0.875, 0.875, 0.3068], ["Ga", 0.0, 0.0, 0.263], ["Ga", 0.25, 0.25, 0.263], ["Ga", 0.0, 0.5, 0.263], ["Ga", 0.25, 0.75, 0.263], ["Ga", 0.5, 0.0, 0.263], ["Ga", 0.75, 0.25, 0.263], ["Ga", 0.5, 0.5, 0.263], ["Ga", 0.75, 0.75, 0.263], ["Sb", 0.125, 0.375, 0.2192], ["Sb", 0.375, 0.125, 0.2192], ["Sb", 0.125, 0.875, 0.2192], ["Sb", 0.375, 0.625, 0.2192], ["Sb", 0.625, 0.375, 0.2192], ["Sb", 0.875, 0.125, 0.2192], ["Sb", 0.625, 0.875, 0.2192], ["Sb", 0.875, 0.625, 0.2192], ["Ga", 0.0, 0.25, 0.1753], ["Ga", 0.25, 0.0, 0.1753], ["Ga", 0.0, 0.75, 0.1753], ["Ga", 0.25, 0.5, 0.1753], ["Ga", 0.5, 0.25, 0.1753], ["Ga", 0.75, 0.0, 0.1753], ["Ga", 0.5, 0.75, 0.1753], ["Ga", 0.75, 0.5, 0.1753], ["Sb", 0.125, 0.125, 0.1315], ["Sb", 0.375, 0.375, 0.1315], ["Sb", 0.125, 0.625, 0.1315], ["Sb", 0.375, 0.875, 0.1315], ["Sb", 0.625, 0.125, 0.1315], ["Sb", 0.875, 0.375, 0.1315], ["Sb", 0.625, 0.625, 0.1315], ["Sb", 0.875, 0.875, 0.1315], ["Ga", 0.9954, 0.9986, 0.0867], ["Ga", 0.2557, 0.2477, 0.0882], ["Ga", 0.0026, 0.4949, 0.0897], ["Ga", 0.2507, 0.7523, 0.0862], ["Ga", 0.503, 0.9969, 0.0858], ["Ga", 0.7425, 0.2593, 0.0862], ["Ga", 0.4964, 0.5018, 0.0833], ["Ga", 0.7434, 0.7617, 0.0876], ["Sb", 0.1386, 0.3832, 0.0464], ["Sb", 0.3722, 0.1202, 0.0432], ["Sb", 0.118, 0.8701, 0.0418], ["Sb", 0.3728, 0.6376, 0.0376], ["Sb", 0.6214, 0.3789, 0.0363], ["Sb", 0.8776, 0.1385, 0.0444], ["Sb", 0.6391, 0.8951, 0.0382], ["Sb", 0.8729, 0.6244, 0.0517], ["Ga", 0.0335, 0.2401, 0.0056], ["Ga", 0.2173, 0.0195, 0.0012], ["Ga", 0.0125, 0.7126, 0.0043], ["Ga", 0.2196, 0.5309, 0.9966], ["Ga", 0.4916, 0.2395, 0.9949], ["Ga", 0.7303, 0.082, 0.9924], ["Ga", 0.537, 0.7414, 0.9988], ["Ga", 0.7309, 0.5494, 0.002], ["O", 0.6193, 0.8548, 0.6187], ["O", 0.8114, 0.7695, 0.5633], ["O", 0.2148, 0.4849, 0.6174], ["Y", 0.2575, 0.9064, 0.5991], ["O", 0.0912, 0.5121, 0.4743], ["Y", 0.8613, 0.6247, 0.5284], ["O", 0.7176, 0.0726, 0.756], ["Y", 0.9744, 0.8345, 0.5854], ["O", 0.2728, 0.9889, 0.9529], ["Y", 0.9787, 0.4821, 0.9425], ["Y", 0.7825, 0.3912, 0.7386], ["O", 0.9832, 0.089, 0.7761], ["O", 0.6952, 0.0529, 0.5334], ["Y", 0.2634, 0.5206, 0.4869], ["O", 0.4828, 0.0899, 0.4882], ["Y", 0.0678, 0.0904, 0.6584], ["O", 0.5814, 0.584, 0.7895], ["O", 0.2551, 0.4687, 0.9499], ["O", 0.1222, 0.9164, 0.5527], ["O", 0.1907, 0.8493, 0.7095], ["O", 0.9781, 0.4534, 0.5505], ["Y", 0.0836, 0.7573, 0.6663], ["O", 0.8343, 0.5642, 0.8338], ["O", 0.692, 0.3501, 0.7933], ["O", 0.3058, 0.5903, 0.6947], ["O", 0.7756, 0.2219, 0.8755], ["O", 0.5713, 0.308, 0.5372], ["O", 0.4415, 0.4518, 0.4759], ["O", 0.387, 0.1441, 0.5597], ["Y", 0.5995, 0.4806, 0.5136], ["Y", 0.2402, 0.1612, 0.931], ["O", 0.7106, 0.6458, 0.6339], ["O", 0.9152, 0.4938, 0.7547], ["O", 0.6184, 0.6267, 0.9851], ["O", 0.4415, 0.2572, 0.7582], ["Y", 0.2136, 0.7057, 0.7531], ["Y", 0.7781, 0.1398, 0.701], ["O", 0.7197, 0.9998, 0.666], ["O", 0.9714, 0.3157, 0.9648], ["O", 0.7304, 0.7931, 0.7337], ["Y", 0.5443, 0.9954, 0.6471], ["O", 0.3947, 0.2286, 0.6408], ["O", 0.3739, 0.3578, 0.5681], ["Y", 0.6706, 0.6343, 0.84], ["O", 0.0873, 0.4667, 0.8325], ["O", 0.1335, 0.1422, 0.9836], ["Y", 0.3684, 0.5269, 0.5859], ["O", 0.0758, 0.6055, 0.7081], ["O", 0.7582, 0.9941, 0.8316], ["Y", 0.1373, 0.434, 0.6666], ["O", 0.2249, 0.0598, 0.6304], ["O", 0.904, 0.2663, 0.81], ["O", 0.9232, 0.7696, 0.9674], ["Y", 0.6252, 0.7051, 0.5824], ["Y", 0.5268, 0.4156, 0.7845], ["O", 0.8916, 0.7302, 0.6814], ["Y", 0.6508, 0.1323, 0.9107], ["Si", 0.9709, 0.2195, 0.7726], ["O", 0.6132, 0.946, 0.9071], ["Y", 0.7908, 0.9095, 0.7758], ["Y", 0.9241, 0.2139, 0.9152], ["Y", 0.5254, 0.0872, 0.7588], ["O", 0.28, 0.3205, 0.8962], ["O", 0.0255, 0.7078, 0.5378], ["O", 0.9954, 0.9466, 0.4844], ["Y", 0.7766, 0.0731, 0.6043], ["O", 0.6455, 0.4685, 0.8725], ["O", 0.264, 0.2208, 0.8204], ["O", 0.1551, 0.0915, 0.7136], ["O", 0.3825, 0.884, 0.5546], ["Y", 0.1368, 0.3049, 0.8521], ["O", 0.5455, 0.3936, 0.6429], ["Y", 0.2608, 0.2135, 0.7587], ["Si", 0.8552, 0.6944, 0.9386], ["O", 0.0907, 0.1834, 0.8951], ["Y", 0.5643, 0.7425, 0.7573], ["Y", 0.7419, 0.1572, 0.8147], ["O", 0.4646, 0.4646, 0.7225], ["O", 0.8984, 0.1498, 0.6461], ["O", 0.5954, 0.8405, 0.5284], ["Y", 0.4071, 0.2608, 0.5137], ["Y", 0.0216, 0.0771, 0.5314], ["O", 0.4763, 0.6287, 0.6229], ["Y", 0.7179, 0.8009, 0.6721], ["O", 0.2723, 0.3729, 0.7096], ["O", 0.9145, 0.205, 0.5089], ["O", 0.7957, 0.2395, 0.5835], ["Y", 0.9144, 0.6746, 0.7411], ["O", 0.0867, 0.5944, 0.9803], ["Y", 0.5201, 0.2729, 0.5982], ["Y", 0.1139, 0.814, 0.5031], ["O", 0.3333, 0.0442, 0.7595], ["O", 0.4758, 0.0855, 0.6979], ["O", 0.2426, 0.5662, 0.5435], ["Y", 0.4361, 0.767, 0.5142], ["Y", 0.3052, 0.0045, 0.6946], ["O", 0.9796, 0.4471, 0.6358], ["Y", 0.5983, 0.9154, 0.8396], ["Y", 0.8671, 0.5793, 0.6503], ["Si", 0.6246, 0.8121, 0.9177], ["O", 0.5508, 0.7184, 0.6935], ["O", 0.0546, 0.65, 0.7869], ["O", 0.0884, 0.2864, 0.772], ["O", 0.466, 0.3851, 0.8417], ["Si", 0.3443, 0.3883, 0.9307], ["O", 0.1135, 0.1378, 0.4658], ["O", 0.937, 0.6494, 0.9048], ["O", 0.5611, 0.1188, 0.825], ["O", 0.2709, 0.5195, 0.7634], ["O", 0.6622, 0.2675, 0.7059], ["O", 0.3866, 0.905, 0.6505], ["O", 0.8021, 0.7402, 0.484], ["Si", 0.3315, 0.489, 0.7233], ["O", 0.6134, 0.6036, 0.4598], ["O", 0.5906, 0.7551, 0.878], ["O", 0.3807, 0.7549, 0.7623], ["O", 0.4503, 0.4528, 0.9135], ["O", 0.2291, 0.7486, 0.6263], ["O", 0.1136, 0.2644, 0.6416], ["O", 0.6899, 0.7853, 0.8084], ["O", 0.7181, 0.3607, 0.4838], ["O", 0.898, 0.2477, 0.734], ["Y", 0.4106, 0.9394, 0.9157], ["O", 0.3792, 0.2889, 0.9604], ["Y", 0.2581, 0.2228, 0.6015], ["O", 0.039, 0.9138, 0.6377], ["Y", 0.0937, 0.5652, 0.5796], ["O", 0.5308, 0.9181, 0.7796], ["Y", 0.5168, 0.0159, 0.546], ["O", 0.3937, 0.1061, 0.9013], ["O", 0.8934, 0.9883, 0.5645], ["Y", 0.9959, 0.6115, 0.8444], ["O", 0.7521, 0.5142, 0.6954], ["O", 0.9483, 0.8493, 0.7561], ["Y", 0.8086, 0.3909, 0.848], ["O", 0.2629, 0.7164, 0.4816], ["O", 0.5539, 0.2752, 0.8944], ["O", 0.1842, 0.8513, 0.7914], ["O", 0.5901, 0.1021, 0.6012], ["O", 0.4029, 0.8703, 0.4586], ["O", 0.9262, 0.3818, 0.4535], ["O", 0.746, 0.7643, 0.9271], ["Y", 0.9608, 0.2976, 0.6035], ["Y", 0.3513, 0.8983, 0.7978], ["O", 0.5973, 0.1464, 0.9726], ["O", 0.5247, 0.8054, 0.949], ["O", 0.7988, 0.1064, 0.9456], ["O", 0.239, 0.3222, 0.4867], ["Si", 0.5353, 0.401, 0.8818], ["Y", 0.3848, 0.7274, 0.6627], ["Y", 0.7669, 0.8914, 0.5211], ["Y", 0.5904, 0.5477, 0.6689], ["Y", 0.035, 0.3403, 0.5067], ["Y", 0.4818, 0.2867, 0.6916], ["O", 0.0887, 0.226, 0.5609], ["O", 0.8253, 0.5708, 0.9574], ["O", 0.9973, 0.6746, 0.6159], ["O", 0.4855, 0.6136, 0.542], ["Y", 0.084, 0.4764, 0.7695], ["O", 0.7129, 0.5637, 0.5496], ["Y", 0.7415, 0.2245, 0.5254], ["O", 0.4139, 0.9081, 0.8562], ["Y", 0.4208, 0.2063, 0.8515], ["Y", 0.0882, 0.9533, 0.7559], ["O", 0.9445, 0.387, 0.891]]}, "structure_after_r2scan": {"lattice_angstrom": [[12.272, 0.0, 0.0], [0.0, 12.272, 0.0], [0.0, 0.0, 34.995]], "sites_fractional": [["Ga", 0.0259, 0.0224, 0.4406], ["Ga", 0.2094, 0.2291, 0.4407], ["Ga", 0.9985, 0.4787, 0.4327], ["Ga", 0.2915, 0.7749, 0.4357], ["Ga", 0.464, 0.9891, 0.4468], ["Ga", 0.7832, 0.3129, 0.4399], ["Ga", 0.5061, 0.5066, 0.4331], ["Ga", 0.7059, 0.697, 0.4418], ["Sb", 0.1263, 0.366, 0.3887], ["Sb", 0.3662, 0.1254, 0.3988], ["Sb", 0.1324, 0.879, 0.3964], ["Sb", 0.3764, 0.6264, 0.3908], ["Sb", 0.6292, 0.3772, 0.3914], ["Sb", 0.8672, 0.127, 0.4019], ["Sb", 0.6202, 0.8743, 0.4034], ["Sb", 0.8696, 0.6217, 0.3968], ["Ga", 0.9898, 0.2394, 0.351], ["Ga", 0.252, 0.0022, 0.3504], ["Ga", 0.9992, 0.75, 0.3528], ["Ga", 0.2496, 0.4983, 0.3489], ["Ga", 0.4976, 0.2463, 0.3519], ["Ga", 0.7493, 0.9971, 0.3549], ["Ga", 0.5073, 0.7578, 0.3514], ["Ga", 0.7528, 0.5025, 0.3489], ["Sb", 0.125, 0.125, 0.3068], ["Sb", 0.375, 0.375, 0.3068], ["Sb", 0.125, 0.625, 0.3068], ["Sb", 0.375, 0.875, 0.3068], ["Sb", 0.625, 0.125, 0.3068], ["Sb", 0.875, 0.375, 0.3068], ["Sb", 0.625, 0.625, 0.3068], ["Sb", 0.875, 0.875, 0.3068], ["Ga", 0.0, 0.0, 0.263], ["Ga", 0.25, 0.25, 0.263], ["Ga", 0.0, 0.5, 0.263], ["Ga", 0.25, 0.75, 0.263], ["Ga", 0.5, 0.0, 0.263], ["Ga", 0.75, 0.25, 0.263], ["Ga", 0.5, 0.5, 0.263], ["Ga", 0.75, 0.75, 0.263], ["Sb", 0.125, 0.375, 0.2192], ["Sb", 0.375, 0.125, 0.2192], ["Sb", 0.125, 0.875, 0.2192], ["Sb", 0.375, 0.625, 0.2192], ["Sb", 0.625, 0.375, 0.2192], ["Sb", 0.875, 0.125, 0.2192], ["Sb", 0.625, 0.875, 0.2192], ["Sb", 0.875, 0.625, 0.2192], ["Ga", 0.0, 0.25, 0.1753], ["Ga", 0.25, 0.0, 0.1753], ["Ga", 0.0, 0.75, 0.1753], ["Ga", 0.25, 0.5, 0.1753], ["Ga", 0.5, 0.25, 0.1753], ["Ga", 0.75, 0.0, 0.1753], ["Ga", 0.5, 0.75, 0.1753], ["Ga", 0.75, 0.5, 0.1753], ["Sb", 0.125, 0.125, 0.1315], ["Sb", 0.375, 0.375, 0.1315], ["Sb", 0.125, 0.625, 0.1315], ["Sb", 0.375, 0.875, 0.1315], ["Sb", 0.625, 0.125, 0.1315], ["Sb", 0.875, 0.375, 0.1315], ["Sb", 0.625, 0.625, 0.1315], ["Sb", 0.875, 0.875, 0.1315], ["Ga", 0.9958, 0.9964, 0.0866], ["Ga", 0.2564, 0.247, 0.0885], ["Ga", 0.0041, 0.4933, 0.0899], ["Ga", 0.2512, 0.7511, 0.0863], ["Ga", 0.5043, 0.9957, 0.0863], ["Ga", 0.7428, 0.2587, 0.0862], ["Ga", 0.4962, 0.5007, 0.0831], ["Ga", 0.7462, 0.7601, 0.0874], ["Sb", 0.1376, 0.3791, 0.0463], ["Sb", 0.3707, 0.1159, 0.0441], ["Sb", 0.1156, 0.8645, 0.0418], ["Sb", 0.3709, 0.6343, 0.0376], ["Sb", 0.6199, 0.375, 0.0358], ["Sb", 0.8774, 0.1363, 0.0447], ["Sb", 0.6395, 0.8932, 0.0382], ["Sb", 0.8746, 0.6213, 0.0513], ["Ga", 0.0332, 0.2359, 0.0054], ["Ga", 0.2169, 0.0139, 0.0023], ["Ga", 0.0134, 0.7058, 0.0028], ["Ga", 0.2193, 0.5236, 0.9967], ["Ga", 0.4912, 0.2303, 0.9955], ["Ga", 0.7304, 0.0758, 0.9935], ["Ga", 0.5362, 0.7364, 0.0006], ["Ga", 0.7319, 0.544, 0.0027], ["O", 0.6016, 0.8185, 0.6227], ["O", 0.794, 0.7424, 0.5644], ["O", 0.1986, 0.4537, 0.6162], ["Y", 0.2392, 0.8765, 0.6021], ["O", 0.0807, 0.5022, 0.4755], ["Y", 0.8397, 0.6085, 0.5253], ["O", 0.7128, 0.0499, 0.7556], ["Y", 0.9621, 0.8004, 0.5864], ["O", 0.2722, 0.9803, 0.9545], ["Y", 0.9759, 0.4742, 0.9408], ["Y", 0.7772, 0.3637, 0.7409], ["O", 0.9744, 0.0654, 0.7758], ["O", 0.6812, 0.0335, 0.5369], ["Y", 0.2528, 0.503, 0.4868], ["O", 0.4719, 0.0751, 0.4898], ["Y", 0.0573, 0.0598, 0.6567], ["O", 0.5702, 0.5635, 0.7913], ["O", 0.2623, 0.4623, 0.951], ["O", 0.1069, 0.8792, 0.5538], ["O", 0.1764, 0.8152, 0.7121], ["O", 0.9783, 0.4, 0.5501], ["Y", 0.0864, 0.7169, 0.6659], ["O", 0.8237, 0.5535, 0.8353], ["O", 0.6803, 0.3302, 0.7938], ["O", 0.2867, 0.5786, 0.6982], ["O", 0.7743, 0.2059, 0.8743], ["O", 0.562, 0.286, 0.5369], ["O", 0.4325, 0.441, 0.4746], ["O", 0.3778, 0.1303, 0.5608], ["Y", 0.5851, 0.4589, 0.5134], ["Y", 0.237, 0.1506, 0.931], ["O", 0.7098, 0.6158, 0.6355], ["O", 0.8973, 0.4712, 0.7638], ["O", 0.619, 0.6226, 0.9875], ["O", 0.432, 0.2377, 0.7584], ["Y", 0.215, 0.6865, 0.7571], ["Y", 0.7701, 0.1143, 0.6999], ["O", 0.707, 0.97, 0.6675], ["O", 0.9717, 0.3095, 0.9641], ["O", 0.7286, 0.7578, 0.7351], ["Y", 0.533, 0.9651, 0.6485], ["O", 0.3785, 0.2227, 0.641], ["O", 0.368, 0.3448, 0.5669], ["Y", 0.6595, 0.6158, 0.8419], ["O", 0.0761, 0.45, 0.8301], ["O", 0.1334, 0.1363, 0.9844], ["Y", 0.35, 0.5104, 0.5864], ["O", 0.0388, 0.5417, 0.7001], ["O", 0.7518, 0.9736, 0.8316], ["Y", 0.1172, 0.3981, 0.6648], ["O", 0.2216, 0.0358, 0.6321], ["O", 0.89, 0.2463, 0.8056], ["O", 0.9258, 0.7615, 0.9655], ["Y", 0.6144, 0.6747, 0.5841], ["Y", 0.5159, 0.3967, 0.7835], ["O", 0.8898, 0.7107, 0.6816], ["Y", 0.6526, 0.1186, 0.9114], ["Si", 0.9636, 0.1955, 0.7706], ["O", 0.6093, 0.935, 0.907], ["Y", 0.7788, 0.8867, 0.7762], ["Y", 0.9224, 0.2052, 0.9148], ["Y", 0.5216, 0.0702, 0.7573], ["O", 0.2758, 0.312, 0.8975], ["O", 0.0033, 0.6769, 0.5378], ["O", 0.0081, 0.9284, 0.4826], ["Y", 0.7602, 0.0498, 0.6033], ["O", 0.6439, 0.4469, 0.8721], ["O", 0.2598, 0.2082, 0.8206], ["O", 0.1379, 0.0579, 0.7128], ["O", 0.367, 0.8667, 0.5574], ["Y", 0.1382, 0.2966, 0.8528], ["O", 0.5544, 0.3599, 0.6452], ["Y", 0.2529, 0.1949, 0.7594], ["Si", 0.8555, 0.686, 0.9373], ["O", 0.0885, 0.175, 0.8949], ["Y", 0.5577, 0.7188, 0.7587], ["Y", 0.7362, 0.1367, 0.8143], ["O", 0.4475, 0.4429, 0.7209], ["O", 0.8852, 0.1121, 0.6453], ["O", 0.579, 0.8217, 0.5323], ["Y", 0.3967, 0.2429, 0.5134], ["Y", 0.0097, 0.0414, 0.533], ["O", 0.4721, 0.5923, 0.6252], ["Y", 0.712, 0.7715, 0.6728], ["O", 0.2488, 0.3569, 0.7118], ["O", 0.9047, 0.1723, 0.5101], ["O", 0.7819, 0.2141, 0.5828], ["Y", 0.892, 0.6506, 0.7411], ["O", 0.0869, 0.5859, 0.9796], ["Y", 0.5083, 0.2527, 0.598], ["Y", 0.1004, 0.7806, 0.5032], ["O", 0.3252, 0.0271, 0.7596], ["O", 0.4635, 0.0651, 0.697], ["O", 0.2268, 0.5501, 0.5435], ["Y", 0.422, 0.7499, 0.5166], ["Y", 0.2932, 0.9813, 0.6953], ["O", 0.9653, 0.4159, 0.6306], ["Y", 0.5909, 0.8991, 0.8398], ["Y", 0.8704, 0.5499, 0.6535], ["Si", 0.6221, 0.8018, 0.9187], ["O", 0.5467, 0.688, 0.6955], ["O", 0.048, 0.6286, 0.7818], ["O", 0.08, 0.2632, 0.7712], ["O", 0.4613, 0.3659, 0.8413], ["Si", 0.3451, 0.3769, 0.9312], ["O", 0.1038, 0.1382, 0.4631], ["O", 0.934, 0.639, 0.9028], ["O", 0.5552, 0.0982, 0.8235], ["O", 0.263, 0.5004, 0.7656], ["O", 0.6518, 0.239, 0.7099], ["O", 0.3747, 0.8764, 0.6542], ["O", 0.7867, 0.7321, 0.4846], ["Si", 0.3148, 0.4703, 0.7238], ["O", 0.6076, 0.5921, 0.461], ["O", 0.5859, 0.7415, 0.8799], ["O", 0.3778, 0.7373, 0.7667], ["O", 0.4528, 0.4366, 0.9131], ["O", 0.2328, 0.7123, 0.627], ["O", 0.0967, 0.2312, 0.6398], ["O", 0.6769, 0.7652, 0.8092], ["O", 0.7094, 0.3432, 0.4839], ["O", 0.8951, 0.2236, 0.7308], ["Y", 0.4053, 0.9267, 0.9164], ["O", 0.3787, 0.2765, 0.9606], ["Y", 0.2461, 0.1987, 0.6011], ["O", 0.0529, 0.8755, 0.6356], ["Y", 0.0753, 0.5276, 0.5773], ["O", 0.5264, 0.9013, 0.7787], ["Y", 0.499, 0.9981, 0.5473], ["O", 0.3843, 0.0917, 0.9003], ["O", 0.8796, 0.9569, 0.5662], ["Y", 0.9877, 0.5966, 0.8407], ["O", 0.7512, 0.4945, 0.7001], ["O", 0.9351, 0.8223, 0.7598], ["Y", 0.8056, 0.3759, 0.8445], ["O", 0.2546, 0.7009, 0.4816], ["O", 0.5498, 0.2546, 0.8934], ["O", 0.1797, 0.8334, 0.7936], ["O", 0.5727, 0.0767, 0.6036], ["O", 0.3954, 0.8591, 0.4614], ["O", 0.919, 0.3639, 0.4536], ["O", 0.7448, 0.7568, 0.9277], ["Y", 0.951, 0.2686, 0.5978], ["Y", 0.346, 0.8854, 0.7988], ["O", 0.5977, 0.1383, 0.9735], ["O", 0.5231, 0.7981, 0.9505], ["O", 0.7988, 0.1004, 0.9467], ["O", 0.2331, 0.3085, 0.4864], ["Si", 0.533, 0.3806, 0.8809], ["Y", 0.3848, 0.6997, 0.6635], ["Y", 0.7466, 0.8702, 0.5242], ["Y", 0.5908, 0.5187, 0.6694], ["Y", 0.0297, 0.2998, 0.5023], ["Y", 0.4741, 0.264, 0.6912], ["O", 0.0853, 0.184, 0.5603], ["O", 0.8256, 0.5645, 0.9577], ["O", 0.9937, 0.643, 0.6163], ["O", 0.4728, 0.5963, 0.5438], ["Y", 0.0706, 0.4534, 0.7657], ["O", 0.6997, 0.5388, 0.5492], ["Y", 0.7302, 0.2033, 0.5243], ["O", 0.4088, 0.8949, 0.8566], ["Y", 0.4182, 0.1865, 0.8502], ["Y", 0.0755, 0.9244, 0.7566], ["O", 0.9378, 0.3753, 0.8902]]}, "definitions": "The barrier for holes is the channel's valence edge less the insulator's, and that for electrons is the insulator's conduction edge less the channel's. By our own rule, the glass's valence edge passes over one filled level for every 20 anions, which in oxides usually puts it 0.2 to 0.7 eV under the highest, and with nitrogen can put it further. Its conduction edge passes over up to as many empty levels that are spread over fewer than ten atoms.", "run_times": ["r²SCAN and HSE06 on the channel's crystal in our DFT code (8 atoms): 64 s on 16 vCPUs (AMD EPYC).", "melt, quench and vibrations of the glass with PET-MAD, 6 runs (102 atoms): 940 to 2,115 s each on 4 vCPUs (AMD EPYC, Intel Xeon).", "r²SCAN relaxation of the glass in our DFT code, 6 runs (102 atoms): 167 to 469 s each on 16 vCPUs (AMD EPYC, Intel Xeon).", "levels of the glass in our DFT code, once with HSE06 and twice with dielectric-dependent PBE0, 6 runs (102 atoms): 212 to 444 s each on 16 vCPUs (AMD EPYC, Intel Xeon).", "melt and quench of the insulator on the channel with PET-MAD, 10 runs (253 atoms): 1,223 to 1,869 s each on 16 vCPUs (AMD EPYC).", "r²SCAN relaxation of the stack in our DFT code, 10 runs (253 atoms): 307 to 991 s each on 16 vCPUs (AMD EPYC, Intel Xeon)."]}